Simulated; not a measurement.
{"formula": "HfTiFe4", "space_group": "F-43m", "property": "orbital make-up of the electronic states", "method": {"name": "r²SCAN, with Löwdin's projections of the states", "program": "our DFT code", "known_error": "In our tests on 61 crystals, our DFT code and VASP agreed within 0.05 eV on a centre and 1 point on a share nine times in ten, but another choice of orbitals often changes a share by 10 to 60% of itself, and typically moves a centre by 0.1 eV, or by 0.3 for an early metal's d and 0.7 for a metal's p."}, "notes": ["Our DFT code projects the states on free atoms' orbitals, made orthogonal by Löwdin's method, and our own script averages over energy, so counts and shares are approximate.", "A shell's centre is the mean energy of the middle 80% of its filled states, over all its element's atoms, and its marks are the means around their 10% and 90% points. Its count includes its share of the bonds, so a formally empty shell has one too.", "Energies are from the Fermi level, and states are counted down to −12 eV, or −17 for Hf 5d and Ti 3d. A shell may have gaps between its marks, so its centre is a mean and needn't be a level. Weight in a distant band can pull a mark far out, and the centre too.", "Densities of states are of both spins, and are converged to about 5%, except beside narrow peaks and in dips. Those at the Fermi level are averaged over about 0.1 eV, so beside a steep edge they take in its tail.", "The rest of the states lies in shells that aren't named, such as most elements' outer s, or in no orbital, as between the atoms. Most metals' empty p shells aren't projected on, so their neighbours' counts and shares take in part of that weight.", "These states are calculated without spin–orbit coupling, which would split Hf 5d.", "The remaining notes are on the crystal's structure and ground state.", "r²SCAN can give a metal moments that are too large, or that the real one lacks, and can choose the wrong order."], "caution": "The crystal's structure or ground state is in some doubt; see the notes after the results.", "values": {"filled_shells": {"Hf 5d": {"electrons_per_atom": 3.2, "centre_eV": -2.5, "lower_mark_eV": -4.6, "upper_mark_eV": -0.8}, "Ti 3d": {"electrons_per_atom": 2.9, "centre_eV": -1.97, "lower_mark_eV": -4.1, "upper_mark_eV": -0.7}, "Fe 3d": {"electrons_per_atom": 6.8, "centre_eV": -2.62, "lower_mark_eV": -4.4, "upper_mark_eV": -1.1}}, "states_at_the_fermi_level_per_eV_per_atom": 0.59, "mean_states_per_eV_per_atom_in_ranges_from_the_fermi_level": {"−1.5 to 0 eV": 1.1, "−0.3 to 0 eV": 0.55, "0 to 0.3 eV": 0.55, "0 to 1.5 eV": 1.11}, "shares_at_the_fermi_level_percent": {"Fe 3d": 46, "Ti 3d": 18, "Hf 5d": 15, "the rest": 21}, "states_at_the_fermi_level_per_eV_per_atom_of_its_element": {"Hf 5d": 0.52, "Ti 3d": 0.63, "Fe 3d": 0.41}}, "structure": {"cell": {"a": 6.934}, "sites": [["Hf", "4a", 0, 0, 0], ["Ti", "4c", 0.25, 0.25, 0.25], ["Fe", "16e", 0.6248, 0.6248, 0.6248]], "relaxed_in": "r²SCAN", "starting_structure": "a calculated one from the Alexandria database"}, "ground_state": {"method": "r²SCAN", "program": "our DFT code", "energy_above_hull_meV_per_atom": 0, "magnetic_order": "ferrimagnetic"}, "notes_on_the_results": {"notes": ["Within 1.5 eV of the Fermi level the density of states, per eV and atom and averaged over about 0.1 eV, is highest (2.38) at −1.35 eV. It stays above half of that from −1.98 to −0.88 eV, which reaches beyond those 1.5 eV. Within 1.5 eV of the Fermi level it is lowest (0.25) at −0.50 eV.", "The remaining notes are on the crystal's structure and ground state.", "Learned potentials relaxed some other structures of this formula and put them higher, and DFT didn't calculate them, so one may still be lower."]}, "run_times": {"this_property": ["Our DFT code, r²SCAN single point with density of states (6 atoms, 9×9×9 k-mesh, 16×16×16 k-mesh for the density of states, spin-polarised): 82 s on 4 vCPUs (AMD EPYC)."]}}